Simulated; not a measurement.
{"formula": "MnCuAs", "space_group": "P4/nmm", "property": "orbital make-up of the electronic states", "method": {"name": "r²SCAN, with Löwdin's projections of the states", "program": "our DFT code", "known_error": "In our tests on 61 crystals, our DFT code and VASP agreed within 0.05 eV on a centre and 1 point on a share nine times in ten, but another choice of orbitals often changes a share by 10 to 60% of itself, and typically moves a centre by 0.1 eV, or by 0.3 for an early metal's d and 0.7 for a metal's p."}, "notes": ["Our DFT code projects the states on free atoms' orbitals, made orthogonal by Löwdin's method, and our own script averages over energy, so counts and shares are approximate.", "A shell's centre is the mean energy of the middle 80% of its filled states, over all its element's atoms, and its marks are the means around their 10% and 90% points. Its count includes its share of the bonds, so a formally empty shell has one too.", "Energies are from the Fermi level, and states are counted down to −12 eV, or −17 for As 4s and As 4p. A shell may have gaps between its marks, so its centre is a mean and needn't be a level. Weight in a distant band can pull a mark far out, and the centre too.", "Densities of states are of both spins, and are converged to about 5%, except beside narrow peaks and in dips. Those at the Fermi level are averaged over about 0.1 eV, so beside a steep edge they take in its tail.", "The rest of the states lies in shells that aren't named, such as most elements' outer s, or in no orbital, as between the atoms. Most metals' empty p shells aren't projected on, so their neighbours' counts and shares take in part of that weight.", "The remaining notes are on the crystal's structure and ground state.", "r²SCAN can give a metal moments that are too large, or that the real one lacks, and can choose the wrong order.", "r²SCAN's large moments on Mn made several metals' volumes over 5% too large in our tests."], "structure": {"origin_choice": 2, "cell": {"a": 3.804, "c": 6.266}, "sites": [["Mn", "2c", 0.25, 0.25, 0.3395], ["Cu", "2a", 0.75, 0.25, 0], ["As", "2c", 0.25, 0.25, 0.7376]], "relaxed_in": "r²SCAN", "starting_structure": "a calculated one from the Materials Project"}, "values": {"filled_shells": {"Mn 3d": {"electrons_per_atom": 5.5, "centre_eV": -3.94, "lower_mark_eV": -5.6, "upper_mark_eV": -2.0}, "Cu 3d": {"electrons_per_atom": 9.7, "centre_eV": -4.0, "lower_mark_eV": -5.4, "upper_mark_eV": -2.7}, "As 4s": {"electrons_per_atom": 1.7, "centre_eV": -12.49, "lower_mark_eV": -13.5, "upper_mark_eV": -6.8}, "As 4p": {"electrons_per_atom": 4.4, "centre_eV": -4.68, "lower_mark_eV": -7.3, "upper_mark_eV": -1.5}}, "states_at_the_fermi_level_per_eV_per_atom": 0.13, "mean_states_per_eV_per_atom_in_ranges_from_the_fermi_level": {"−1.5 to 0 eV": 0.22, "−0.3 to 0 eV": 0.1, "0 to 0.3 eV": 0.28, "0 to 1.5 eV": 0.76}, "shares_at_the_fermi_level_percent": {"Mn 3d": 51, "As 4p": 21, "Cu 3d": 7, "As 4s": 2, "the rest": 20}, "states_at_the_fermi_level_per_eV_per_atom_of_its_element": {"Mn 3d": 0.2, "Cu 3d": 0.027, "As 4s": 0.007, "As 4p": 0.08}}, "ground_state": {"method": "r²SCAN", "program": "our DFT code", "energy_above_hull_meV_per_atom": 54, "magnetic_order": "antiferromagnetic"}, "notes_on_the_results": {"notes": ["Within 1.5 eV of the Fermi level the density of states, per eV and atom and averaged over about 0.1 eV, is highest (1.30) at the upper end of that range. Within 1.5 eV of the Fermi level it is lowest (0.096) at −0.25 eV."]}, "run_times": {"this_property": ["Our DFT code, r²SCAN single point with density of states (6 atoms, 486 k-points, 3,179-point k-mesh for the density of states, spin-polarised): 29 s on 16 vCPUs (AMD EPYC)."]}}